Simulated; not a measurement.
{"formula": "Ni4Ge3As9", "space_group": "Cm", "property": "plasma frequency and Fermi velocity", "method": {"name": "r²SCAN", "program": "The DFT code and BoltzTraP2 26.3.1", "known_error": "In our tests on 28 metals, its plasma frequencies missed the measured ones by 13% in the median and were mostly too high, most of all in the magnets Fe and FeSn, at 1.7 and 2.6 times the measured."}, "notes": ["BoltzTraP2 interpolated the bands from 554 irreducible k-points. The sums over the Fermi surface are at 300 K, without spin–orbit coupling. The plasma frequency is Drude's, unscreened. All electrons are taken to have one mean free path λ, which isn't calculated. Correlations that make electrons heavier are left out."], "values": {"plasma_frequency_eV": 2.22, "rms_fermi_velocity_1e5_m_per_s": 3.63, "resistivity_times_mean_free_path_1e-16_ohm_m2": 38.0, "lowest_plasma_frequency_eV": 1.52, "highest_plasma_frequency_eV": 2.73, "resistivity_times_mean_free_path_along_best_axis_1e-16_ohm_m2": 26.0, "resistivity_times_mean_free_path_along_worst_axis_1e-16_ohm_m2": 74.2}, "structure": {"cell": {"a": 11.671, "b": 8.349, "c": 8.241, "beta": 134.84}, "sites": [["Ni", "4b", 0, 0.2476, 0], ["Ni", "4b", 0.0026, 0.2505, 0.4992], ["Ge", "2a", 0.5935, 0, 0.694], ["Ge", "2a", 0.5956, 0, 0.9971], ["Ge", "2a", 0.9049, 0, 0.3052], ["As", "2a", 0.9033, 0, 0.0051], ["As", "4b", 0.1025, 0.3458, 0.3506], ["As", "4b", 0.2502, 0.1505, 0.8398], ["As", "4b", 0.2521, 0.1519, 0.1564], ["As", "4b", 0.4036, 0.3437, 0.6499]], "relaxed_in": "r²SCAN", "starting_structure": "a calculated one from the Materials Project"}, "ground_state": {"method": "r²SCAN", "program": "dft", "energy_above_hull_meV_per_atom": 53, "magnetic_order": "none"}, "notes_on_the_results": {"notes": ["The plasma frequency is 2.73 eV at 3° from the normal to the bc plane, 2.25 at 3° from c and 1.52 along b, with a root mean square of 2.22. On their own k-mesh, these sums have 0.26 states per eV and atom at the Fermi level.", "The resistivity times λ is 26.0 × 10⁻¹⁶ Ω m² normal to the bc plane, 37.1 along c and 74.2 along b, with a harmonic mean of 38.0."]}, "run_times": {"this_property": ["r²SCAN single point with band energies, 5 runs (16 atoms, 180 k-points): from 19 s (bands at 78 k-points) to 1.8 min (bands at 554 k-points) on 16 vCPUs, summing to 6.4 min.", "BoltzTraP2, band interpolation and Boltzmann transport, 3 runs (16 atoms, 6 bands): from 2 s (78 irreducible k-points) to 3 s (554 irreducible k-points) on 4 vCPUs (AMD EPYC), summing to 7 s.", "Together these used 1.7 vCPU-hours."]}}